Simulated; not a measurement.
{"formula": "CrTiGeO6", "space_group": "P4_2nm", "property": "magnetic ground state among collinear orders", "method": {"name": "r²SCAN+U (U = 1 eV on Cr and 1.4 eV on Ti)", "program": "dft", "known_error": "On oxides and halides with a U in our tests, it told rightly whether a magnet has a net moment or is an antiferromagnet in 158 of 184, missed measured ordered moments by 0.3 μB on average, and gave an order to 10 of 11 that really have none. Its competing phases and elements may have used one too. Put on one zero, their energies agreed within 0.13 meV per atom in nine of ten, but about one magnetic run in fifty ended in another state."}, "notes": ["The moments are spins alone, and a site's is that within a sphere whose radius is about 0.4 of its atom's shortest bond.", "A label such as O2 counts that element's sites, in the structure's order."], "caution": "Some of these results are doubtful; see the notes after them.", "values": {"magnetic_order": "antiferromagnetic", "kind_of_order_is_decided_in_this_method": true, "net_moment_μB_per_formula_unit": 0.0, "site_moments_μB": {"Cr": [1.75, -1.75], "O2": [0.06, -0.06]}, "list_of_orders": [{"order": "the ground state's order (spins opposed in all of the Cr–Cr pairs at 4.47 Å and half at 5.41 Å)", "energy_meV_per_magnetic_atom": -2.7}, {"order": "parallel spins", "energy_meV_per_magnetic_atom": 0}, {"order": "spins opposed in half of the Cr–Cr pairs at 4.47 Å and half at 5.41 Å", "energy_meV_per_magnetic_atom": 1.2}, {"order": "spins opposed in none of the Cr–Cr pairs at 4.47 Å and half at 5.41 Å", "energy_meV_per_magnetic_atom": 2.7}]}, "structure": {"cell": {"a": 4.471, "c": 8.789}, "sites": [["Cr", "2a", 0, 0, 0], ["Ti", "2a", 0, 0, 0.3283], ["Ge", "2a", 0, 0, 0.6669], ["O", "4c", 0.1911, 0.1911, 0.8318], ["O", "4c", 0.199, 0.199, 0.5049], ["O", "4c", 0.2011, 0.2011, 0.1658]], "relaxed_in": "r²SCAN+U (U = 1 eV on Cr and 1.4 eV on Ti)", "starting_structure": "a calculated one from the Alexandria database"}, "ground_state": {"method": "r²SCAN+U", "program": "dft", "energy_above_hull_meV_per_atom": 49}, "notes_on_the_results": {"notes": ["By their coarse meshes of k-points, the list's energies can be several meV off.", "Spins are opposed in all of the Cr–Cr pairs at 4.47 Å and in half at 5.41 Å. The spins form (111) layers 1.5 Å apart, two up and two down.", "This is the lowest state found from 13 collinear starts. The list's distances and energies, per Cr, are from rougher runs with fewer k-points, on the structure relaxed from parallel spins. With the full k-points, and relaxed only where that promised a gain, this state lies 2.7 meV per Cr below parallel spins. Relaxing this order promised next to no gain, so its structure is the one to which the parallel start relaxed. The list leaves out further states, from +5.6 up.", "The electrons with a U may settle in several states, and this is the lowest that a search found in this cell.", "In our tests on oxides of tetravalent or pentavalent Cr, so narrow a gap in r²SCAN with a U was typically a quarter of HSE06's. So it may be several times too narrow, though the only one that we could set against measurement was too wide."]}}